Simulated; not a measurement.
{"formula": "TlI", "space_group": "Pm-3m", "property": "relaxed structure and ground state", "method": {"name": "PBEsol", "program": "dft", "in_general": "The crystal is relaxed with density functional theory in a plane-wave PAW code, using PBEsol, a GGA functional, with spin. DFT starts from a learned potential's guess (PET-MAD or PET-OMat) where that lies near the starting structure, and from the starting structure too where the guess goes far. A few collinear magnetic orders are tried wherever a moment survives, and the relaxation keeps the starting symmetry unless such an order lowers it. All this is at 0 K, for perfectly ordered crystals, without zero-point energy, spin–orbit coupling, a Hubbard U or long-range dispersion forces.", "caveats": ["Spin–orbit coupling, which is left out, may narrow this gap. In our tests on 202 insulators with thallium, pooled over methods from PBE and r²SCAN to hybrids and G₀W₀, it took 0.15 eV off the gap in the median, and up to 1.0."]}, "values": {"volume_Å3_per_atom": 35.38, "density_g_per_cm3": 7.77, "formation_energy_eV_per_atom": -0.568, "band_gap_eV": 1.35, "least_direct_gap_eV": 1.76, "magnetic_order": "none"}, "structure": {"cell": {"a": 4.136}, "sites": [["Tl", "1a", 0, 0, 0], ["I", "1b", 0.5, 0.5, 0.5]], "relaxed_in": "PBEsol", "starting_structure": "a calculated one from the Materials Project", "before_relaxation": {"space_group": "Pm-3m", "cell": {"a": 4.238}, "sites": [["Tl", "1a", 0, 0, 0], ["I", "1b", 0.5, 0.5, 0.5]]}}, "notes_on_the_results": {"notes": ["Relaxed TlI: space group Pm-3m, 2 atoms in the primitive cell, 35.38 Å³ per atom, 7.77 g/cm³", "Neighbours: Tl has 8 I at 3.58 Å [TlI₈ cube]. I has 8 Tl at 3.58 Å.", "Formation energy: −0.568 eV per atom, from hcp Tl (space group P6_3/mmc) and solid I₂ (space group Cmce).", "Magnetism: no moments survive from a start with parallel spins.", "Band gap (PBEsol): 1.35 eV, indirect, from a point near k = (0.18, 0.18, 0.16) to R. The least direct gap is 1.76 eV, at X. Spin–orbit coupling, which is left out, may narrow this gap. In our tests on 202 insulators with thallium, pooled over methods from PBE and r²SCAN to hybrids and G₀W₀, it took 0.15 eV off the gap in the median, and up to 1.0. Here k is in the reciprocal axes of the conventional cell."]}, "run_times": {"this_calculation": ["PBEsol single point (2 atoms, 108 k-points, spin-polarised): 3 s on 4 vCPUs (Intel Xeon).", "PBEsol relaxation, 2 runs (2 atoms): 3 s (108 k-points, 6 steps) and 5 s (9×9×9 k-mesh, 4 steps) on 4 vCPUs (Intel Xeon).", "PBEsol single point with band energies, 3 runs (2 atoms, 128 k-points): from 1 s (bands at 11 k-points) to 5 s (bands at 22 k-points) on 4 vCPUs (Intel Xeon), summing to 9 s.", "Together these used 80 vCPU-seconds."]}}